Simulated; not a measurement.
{"formula": "Cu3Au2Be2", "space_group": "C2/m", "property": "plasma frequency and Fermi velocity", "method": {"name": "r²SCAN", "program": "The DFT code and BoltzTraP2 26.3.1", "known_error": "In our tests on 28 metals, its plasma frequencies missed the measured ones by 13% in the median and were mostly too high, most of all in the magnets Fe and FeSn, at 1.7 and 2.6 times the measured."}, "notes": ["BoltzTraP2 interpolated the bands from 1876 irreducible k-points. The sums over the Fermi surface are at 300 K, without spin–orbit coupling. The plasma frequency is Drude's, unscreened. All electrons are taken to have one mean free path λ, which isn't calculated. Correlations that make electrons heavier are left out."], "structure": {"cell": {"a": 8.151, "b": 3.586, "c": 6.158, "beta": 108.68}, "sites": [["Cu", "2a", 0, 0, 0], ["Cu", "4i", 0.1315, 0, 0.4355], ["Au", "4i", 0.3713, 0, 0.2276], ["Be", "4i", 0.3357, 0, 0.8066]], "relaxed_in": "r²SCAN", "starting_structure": "a calculated one from the Alexandria database"}, "values": {"plasma_frequency_eV": 6.8, "rms_fermi_velocity_1e5_m_per_s": 9.51, "resistivity_times_mean_free_path_1e-16_ohm_m2": 10.5, "lowest_plasma_frequency_eV": 5.87, "highest_plasma_frequency_eV": 8.02, "resistivity_times_mean_free_path_along_best_axis_1e-16_ohm_m2": 7.61, "resistivity_times_mean_free_path_along_worst_axis_1e-16_ohm_m2": 13.7}, "ground_state": {"method": "r²SCAN", "program": "dft", "energy_above_hull_meV_per_atom": 6, "magnetic_order": "none"}, "notes_on_the_results": {"notes": ["The plasma frequency is 8.02 eV normal to the bc plane, 6.32 along b and 5.87 along c, with a root mean square of 6.80. On their own k-mesh, these sums have 0.24 states per eV and atom at the Fermi level.", "The resistivity times λ is 7.61 × 10⁻¹⁶ Ω m² normal to the bc plane, 12.3 along b and 13.7 along c, with a harmonic mean of 10.5."]}, "run_times": {"this_property": ["r²SCAN single point with band energies, 6 runs (7 atoms, 576 k-points): from 10 s to 17 s (both of those: bands at 320 k-points) on 16 vCPUs (Intel Xeon), summing to 87 s.", "BoltzTraP2, band interpolation and Boltzmann transport, 3 runs (7 atoms, 5 bands): from 9 s (262 irreducible k-points) to 18 s (1,876 irreducible k-points) on 4 vCPUs (AMD EPYC), summing to 36 s.", "Together these used 26 vCPU-minutes."]}}